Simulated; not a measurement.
{"formula": "MgNb2O6", "space_group": "Pbcn", "property": "vacancy", "of": {"defect": "Nb vacancy", "charge": 0}, "method": {"name": "r²SCAN supercell, relaxed in a fixed cell", "program": "dft", "known_error": "In 25 pure metals the vacancy's energy was 0.3 eV from the measured one on average and up to 1.1 eV off, and five vacancies other than O's in compounds with a gap were 0.2 to 1.1 eV too low; no alloy or metallic compound was checked, and of magnetic compounds only two oxides, whose O vacancies were 0.3 and 0.9 eV too high."}, "notes": ["It is in a supercell of 144 atoms that repeats every 11.4 Å.", "In the compound the chemical potential of Nb is at most its element's, and wherever it is lower, the vacancy costs less by as much.", "Only the neutral defect was calculated, though in a crystal with a gap a charged one may cost less.", "The remaining notes are on the crystal's structure and ground state.", "In a wide-gap oxide of Ti, V, Nb, Ta, Mo or W, the gap in r²SCAN is typically 0 to 15% below the measured edge of absorption, by our tests."], "caution": "Some of these results are doubtful; see the notes after them.", "values": {"formation_energy_with_its_atom_put_in_its_element_eV": 14.11, "the_same_with_no_atom_moved_eV": 18.95, "element_as": "bcc Nb (space group Im-3m)", "change_of_net_moment_muB": 1.0}, "structure": {"cell": {"a": 14.218, "b": 5.716, "c": 5.028}, "sites": [["Mg", "4c", 0, 0.1655, 0.25], ["Nb", "8d", 0.1597, 0.3161, 0.748], ["O", "8d", 0.0793, 0.1154, 0.5904], ["O", "8d", 0.0958, 0.3948, 0.0714], ["O", "8d", 0.2444, 0.375, 0.4202]], "relaxed_in": "r²SCAN", "starting_structure": "a measured one from the Crystallography Open Database"}, "ground_state": {"method": "r²SCAN", "program": "dft", "energy_above_hull_meV_per_atom": 0, "magnetic_order": "none"}, "notes_on_the_results": {"notes": ["Relaxing moves the nearest atoms: 5 O by between 0.80 Å inwards and 0.17 Å outwards. That counts only the distance from the site, and the whole move is up to 1.77 Å. The distances that shorten by 0.4 Å or more, to under 3.6 Å, are 2 O–O from 2.86 to 1.35 Å, 1 Nb–O from 4.78 to 3.23 Å, 1 Nb–O from 3.85 to 3.31 Å, 1 Mg–O from 4.34 to 3.03 Å, 1 O–O from 2.79 to 2.25 Å, 1 O–O from 4.09 to 2.78 Å and 2 more, which may include new bonds.", "The crystal's gap in r²SCAN is 4.11 eV, and the vacancy leaves 1.0 empty states in it, about 1.6 eV above the valence band. Its filled levels lie up to about 0.2 eV above the valence band.", "Many real oxides, nitrides and halides trap a hole on one or two anions beside a cation's vacancy, and a functional without exact exchange tends to spread it. So such a vacancy's empty levels may lie much deeper in the gap, and nothing here shows that it is a shallow acceptor.", "A learned potential (PET-OMat) gave DFT its first guess. It also pushed the atoms around this vacancy to look for other minima, and found 12 low ones, of which DFT took the six lowest. One of those led DFT to the form that counts. Such a search can miss a still lower one. Six further starting structures for DFT had a new bond or two between the vacancy's anions. Those gave no clearly lower form. Also relaxed: the same site from another pushed guess, 0.11 eV higher (its largest move is O's 1.80 Å and its shortest new contact is O–O at 1.29 Å); the same site from another pushed guess, 0.19 eV higher (its largest move is O's 1.95 Å, its shortest new contact is O–O at 1.29 Å and its highest filled level lies about 0.4 eV above the valence band); the same site from another pushed guess, 0.47 eV higher (its largest move is O's 1.62 Å, its shortest new contact is O–O at 1.31 Å and its highest filled level lies about 0.4 eV above the valence band); the same site from another pushed guess, 0.63 eV higher; the same site from another pushed guess, 1.06 eV higher; the same site from a starting structure with bonded anions, 1.36 eV higher; the same site from a starting structure with bonded anions, 1.59 eV higher; the same site from the undistorted crystal, 1.90 eV higher; the same site from a starting structure with bonded anions, 2.28 eV higher; the same site from a starting structure with bonded anions, 2.77 eV higher; the same site from a starting structure with bonded anions, 4.01 eV higher."]}, "run_times": {"this_property": ["Choice of a supercell: 1 s on 16 vCPUs (AMD EPYC).", "The learned potential PET-OMat, relaxations of a supercell with a vacancy (143 atoms, 1 defect position): 3.3 min on 16 vCPUs (Intel Xeon).", "r²SCAN relaxation in a fixed cell, 27 runs (4 k-points): from 63 s (144 atoms, 6 steps) to 4.3 min (143 atoms, spin-polarised, 10 steps) on 16 vCPUs (AMD EPYC), summing to 67 min.", "r²SCAN single point, 30 runs: from 17 s (36 atoms, 64 k-points) to 4.8 min (143 atoms, 16 k-points, spin-polarised) on 16 vCPUs, summing to 41 min.", "r²SCAN single point (36 atoms, 16 k-points): 13 s on 4 vCPUs (AMD EPYC).", "Together these used 30 vCPU-hours.", "Its runs, timed or not, include those on the perfect crystal, but not any shared ones behind its element's energy."]}}